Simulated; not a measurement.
{"formula": "TiTaSbO6", "space_group": "P-31c", "property": "Mössbauer parameters", "of": {"nucleus": "121Sb"}, "method": {"name": "r²SCAN", "program": "dft", "known_error": "In our tests its isomer shifts missed 16 measured ones by 0.5 mm/s on average, and its quadrupole couplings missed 83 measured ones of various elements, three of them Sb's, by 10% in the median."}, "notes": ["The parameters are for atoms at rest. Velocities are for the γ ray of 37.13 keV. The coupling is eQVzz, for the ground level's tabulated quadrupole moment Q of −543 mb (Stone, IAEA, INDC(NDS)-0833, 2021).", "The isomer shift is against InSb, from the density at the nucleus by a straight line that is fitted to the measured shifts of 16 sites. In our tests that line put InSb itself at +0.47 mm/s, and not at zero. How well it ranks similar crystals hasn't been tested.", "Spin–orbit coupling is left out, which can move the gradients at and beside Ta and Sb. In our tests it moved some heavy elements' by next to nothing, and Bi's in Bi₂Se₃ by over half.", "The remaining notes are on the crystal's structure and ground state.", "The gap in r²SCAN is typically 20 to 30% too narrow, by our tests."], "values": {"sites": {"Sb": {"isomer_shift_mm_per_s": -11.32, "quadrupole_coupling_mm_per_s": 1.03, "Vzz_1e21_V_per_m2": -2.34, "asymmetry": 0, "Vzz_axis": "along c"}}}, "structure": {"cell": {"a": 5.19, "c": 9.611}, "sites": [["Ti", "2c", "1/3", "2/3", 0.25], ["Ta", "2d", "2/3", "1/3", 0.25], ["Sb", "2b", 0, 0, 0], ["O", "12i", 0.0031, 0.3647, 0.1384]], "relaxed_in": "r²SCAN", "starting_structure": "a calculated one from the Alexandria database"}, "ground_state": {"method": "r²SCAN", "program": "dft", "energy_above_hull_meV_per_atom": 107, "magnetic_order": "none"}, "notes_on_the_results": {"notes": ["By Löwdin's projections, Sb's valence shell holds 1.89 s and 1.51 p electrons, of which the p orbital along the axis of Vzz holds 0.52 electrons, and the two across it 0.50 each on average. These counts move charge from anions to cations, so they compare only between sites with like neighbours, and to about 0.03 electron. In our tests an imbalance of under 0.2 electron followed the gradient poorly. In a few test crystals an s electron was worth about −19 mm/s of shift, and a p electron +1.", "The remaining notes are on the crystal's structure and ground state.", "Another structure of this formula, one from the Materials Project in space group P-1, lies 99 meV per atom below the crystal."]}, "run_times": {"this_property": ["r²SCAN single point with electric field gradients (18 atoms, 196 k-points): 10 s on 4 vCPUs (AMD EPYC).", "r²SCAN single point (18 atoms, 196 k-points): 14 s on 4 vCPUs (AMD EPYC).", "Together these used 96 vCPU-seconds."]}}